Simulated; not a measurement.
{"material": "Ni₂B on α-Ga₂O₃(0001)", "family": "contacts to zinc oxide and gallium oxide", "design": {"semiconductor": "alpha-Ga2O3", "face": "(0001)", "contact": "Ni2B"}, "name": "Ni₂B on α-Ga₂O₃(0001)", "semiconductor": "alpha-Ga2O3", "semiconductor_face": "(0001)", "contact": "Ni2B", "contact_structure": "relaxed from COD 1511265", "contact_space_group": "I4/mcm", "spin": "none, so any magnetic order is left out", "terminating_element": null, "segregated_element": null, "method": "Periodic cells of alternating semiconductor and contact, each with two interfaces and its own orientation of the contact, which takes the strain. The learned potential PET-MAD chose each cell's endings and arrangement. Our DFT code then relaxed all but the semiconductor's middle in r²SCAN (PAW, 480 eV). A barrier joins r²SCAN's Fermi level to the bulk's HSE06 band edges through the electrostatic potential in that middle, with spin–orbit coupling in the valence edge. It and the interface energy are means of the cell's two interfaces. The interface energy is against the bulk semiconductor and the strained contact, whose strain energy is the learned potential's, at the chemical potentials given, which are in the middle of any range that is left free, and against the pure element for any added atoms. That with no reservoir has each cell at the potentials that favour it least, of those that the two crystals allow. A relaxation has settled once its forces are under 0.12 eV/Å and the next step promises under 0.03 eV, or once they are under 0.35 eV/Å and two steps have gained under 0.03 eV.", "check_against_measurements": {"summary": "This method failed its comparison with measurements on such contacts. Against published electron barriers of 28 contacts on ZnO and β-Ga₂O₃, it was 0.57 eV off (root mean square), and 0.28 eV too low on average. The difference between two contacts was 0.75 eV off, which is worse than the 0.25 eV of predicting none, as it makes barriers vary with the metal far more than measured ones do. Compounds and interface energies are unchecked. That comparison came before the search was made to favour stoichiometric faces, and a rerun of most of its cases was still worse than predicting none. The calculated gaps of ZnO and β-Ga₂O₃ are only 2.50 and 4.19 eV, against a measured 3.35 (as quoted in Allen's thesis, University of Canterbury, 2008) and 4.88 (as quoted by Mock et al., Physical Review B 96, 245205, 2017), so hole barriers are probably too low. So these values are this method's, and aren't known to be a real contact's.", "properties": {}}, "notes": ["with one cell, the barrier is that of the arrangement found, and another search could give a different one", "every interface is clean and at 0 K; the search lets the outer 3 to 4 Å of each crystal mix, which for a reactive metal can take up most or all of the contact, as that may be only 11 Å thick", "the search is short and can miss the lowest arrangement, and the barriers have no image lowering or band bending", "the k-mesh is shifted to leave out the zone's centre, so states at a band's very edge aren't sampled; a negative barrier means that the Fermi level lies in the band, and its size is rough", "VASP supplied the band edges' small steps from the k-mesh to the true extrema, and the spin–orbit shift", "in choosing the cells, any more or less O than a stoichiometric face has was priced at whichever end of the semiconductor's range of chemical potentials favours it least"], "electron_barrier_eV": 0.6, "hole_barrier_eV": 4.03, "hse06_band_gap_eV": 4.62, "interface_energy_J_per_m2": 1.99, "interface_energy_with_no_reservoir_J_per_m2": 2.28, "values_are": "means over the cells", "cells_without_a_result": 0, "barrier_standard_error_eV": 0.27, "barrier_standard_error_is": "from the 0.27 eV by which such a contact's cells usually scatter", "chemical_potentials_against_the_elements_eV": {"Ga": -2.59, "O": -1.72, "Ni": -0.22, "B": -0.43}, "cells": [{"contact_face": "(100)", "contact_strains_percent": [2.4, 1.2], "area_angstrom2": 43.0, "formula": "B21Ga43Ni39O65", "electron_barrier_eV": 0.6, "hole_barrier_eV": 4.03, "interface_energy_J_per_m2": 1.99, "rough_electron_barriers_at_the_semiconductors_upper_and_lower_faces_from_the_field_in_its_middle_eV": [0.5, 0.7], "k_mesh": [6, 4, 1], "largest_force_eV_per_angstrom": 0.151, "relaxation_settled": true, "thickest_mixed_layer_angstrom": 0.3, "contact_atoms": 60, "contact_atoms_over_3.6_angstrom_from_the_semiconductors": 35, "structure_from_the_learned_potential": {"lattice_angstrom": [[4.984, 0.0, 0.0], [0.0, 8.633, 0.0], [-1.612, 1.84, 37.318]], "species": ["Ni", "Ni", "Ni", "Ni", "Ni", "Ni", "Ni", "Ni", "B", "B", "B", "B", "Ni", "Ni", "Ni", "Ni", "Ni", "Ni", "Ni", "Ga", "B", "O", "Ga", "O", "O", "O", "O", "O", "Ga", "Ga", "Ga", "Ga", "O", "O", "O", "O", "O", "O", "Ga", "Ga", "Ga", "Ga", "O", "O", "O", "O", "O", "O", "Ga", "Ga", "Ga", "Ga", "O", "O", "O", "O", "O", "O", "Ga", "Ga", "Ga", "Ga", "O", "O", "O", "O", "O", "O", "Ga", "Ga", "Ga", "Ga", "O", "O", "O", "O", "O", "O", "Ga", "Ga", "Ga", "Ga", "O", "O", "O", "O", "O", "O", "Ga", "Ga", "Ga", "Ga", "O", "O", "O", "O", "O", "O", "Ga", "Ga", "Ga", "Ga", "O", "O", "O", "O", "O", "O", "Ga", "Ga", "Ga", "Ga", "O", "O", "O", "O", "O", "O", "Ga", "Ga", "Ga", "Ga", "O", "O", "O", "O", "O", "Ga", "B", "B", "B", "B", "Ni", "Ni", "Ni", "Ni", "Ni", "Ni", "Ni", "Ni", "B", "B", "B", "B", "Ni", "Ni", "Ni", "Ni", "Ni", "Ni", "Ni", "Ni", "B", "B", "B", "B", "Ni", "Ni", "Ni", "Ni", "Ni", "Ni", "Ni", "Ni", "B", "B", "B", "B"], "cartesian_positions_angstrom": [[3.676, 4.42, -16.523], [0.428, 2.253, -16.528], [0.42, 6.602, -16.469], [3.69, 0.096, -16.458], [1.133, 4.423, -15.716], [2.87, 2.253, -15.699], [2.842, 6.567, -15.675], [1.141, 0.117, -15.574], [4.541, 1.335, -14.882], [4.486, 7.505, -14.868], [4.545, 3.3, -14.87], [4.533, 5.53, -14.865], [2.884, 4.415, -14.237], [3.059, 0.084, -14.094], [1.172, 2.187, -14.058], [1.12, 6.675, -13.991], [0.285, 4.405, -13.362], [3.686, 2.328, -13.319], [3.644, 6.518, -13.256], [4.942, 0.489, -12.504], [2.4, 8.035, -12.352], [1.081, 7.582, -12.147], [2.5, 4.342, -11.996], [0.72, 4.34, -11.344], [3.347, 2.79, -11.292], [3.322, 5.921, -11.245], [3.086, 8.479, -11.193], [0.737, 1.518, -11.166], [2.394, 1.457, -10.3], [4.939, 5.656, -10.278], [4.919, 2.827, -10.016], [2.593, 7.191, -9.735], [1.536, 5.773, -9.088], [4.317, 7.071, -9.028], [4.21, 4.382, -9.022], [3.96, 1.426, -9.0], [1.658, 2.766, -9.005], [1.724, 0.07, -8.97], [2.472, 4.282, -8.164], [0.009, 0.04, -8.13], [2.503, 1.441, -7.528], [4.975, 5.763, -7.48], [3.222, 5.641, -6.797], [0.978, 4.32, -6.769], [3.478, 8.618, -6.757], [0.759, 1.316, -6.751], [3.244, 3.017, -6.75], [0.764, 7.322, -6.747], [-0.002, 2.878, -5.901], [2.489, 7.196, -5.888], [4.983, -0.0, -5.29], [2.49, 4.312, -5.299], [1.74, 8.507, -4.506], [4.22, 1.57, -4.51], [1.51, 2.874, -4.512], [4.233, 4.199, -4.523], [1.732, 5.881, -4.514], [4.006, 7.184, -4.513], [2.492, 1.439, -3.657], [0.0, 5.755, -3.657], [0.0, 2.878, -3.064], [2.492, 7.194, -3.064], [0.757, 4.445, -2.24], [3.249, 2.75, -2.24], [0.979, 1.439, -2.24], [3.249, 0.128, -2.24], [0.757, 7.066, -2.24], [3.471, 5.755, -2.24], [2.492, 4.316, -1.417], [0.0, 0.0, -1.417], [2.492, 1.439, -0.823], [0.0, 5.755, -0.823], [4.228, 1.311, 0.0], [1.736, 3.006, 0.0], [4.005, 4.316, 0.0], [1.736, 5.627, 0.0], [4.228, 7.322, 0.0], [1.513, 8.633, 0.0], [0.0, 2.878, 0.823], [2.492, 7.194, 0.823], [2.492, 4.316, 1.417], [4.984, 8.633, 1.417], [3.249, 5.884, 2.24], [0.757, 4.188, 2.24], [3.471, 2.878, 2.24], [0.757, 1.567, 2.24], [3.249, 8.505, 2.24], [0.979, 7.194, 2.24], [0.0, 5.755, 3.064], [2.492, 1.439, 3.064], [0.0, 2.878, 3.657], [2.492, 7.194, 3.657], [1.729, 2.746, 4.504], [4.232, 4.446, 4.512], [1.518, 5.763, 4.513], [4.226, 7.066, 4.512], [1.743, 0.12, 4.517], [4.006, 1.441, 4.507], [2.49, 4.314, 5.289], [4.986, 8.635, 5.304], [-0.004, 5.764, 5.895], [2.499, 1.432, 5.896], [3.253, 3.005, 6.729], [0.764, 1.299, 6.747], [0.99, 4.331, 6.744], [3.487, 8.633, 6.77], [0.744, 7.318, 6.78], [3.261, 5.643, 6.784], [0.009, 2.875, 7.487], [2.486, 7.213, 7.539], [2.498, 4.306, 8.127], [0.019, 8.63, 8.164], [1.557, 2.846, 8.954], [4.234, 4.162, 8.958], [1.789, 8.533, 8.996], [1.741, 5.894, 9.01], [4.224, 1.541, 9.014], [4.049, 7.21, 9.129], [4.964, 5.69, 9.753], [2.524, 1.454, 9.911], [0.091, 2.789, 10.275], [2.44, 7.17, 10.396], [0.868, 4.443, 11.024], [3.413, 2.855, 11.202], [1.062, 1.483, 11.251], [3.567, 5.879, 11.319], [3.366, 0.198, 11.375], [0.795, 8.282, 11.906], [1.066, 4.522, 12.33], [3.283, 2.971, 12.525], [3.42, 5.528, 12.611], [3.285, 0.446, 12.712], [1.205, 2.01, 13.407], [1.199, 6.287, 13.534], [4.758, 4.159, 13.689], [2.336, 4.189, 13.761], [4.712, 8.42, 13.9], [3.739, 1.942, 14.105], [2.166, 8.466, 14.244], [3.761, 6.274, 14.358], [0.556, 1.055, 15.133], [0.488, 2.908, 15.121], [0.442, 5.316, 15.218], [0.457, 7.19, 15.271], [2.179, 1.966, 15.943], [3.76, 4.09, 15.946], [2.11, 6.28, 16.009], [3.77, 8.402, 16.082], [4.594, 1.952, 16.733], [4.533, 6.23, 16.834], [1.271, 8.462, 16.718], [1.266, 4.094, 16.657], [2.928, 3.055, 17.565], [2.909, 7.398, 17.627], [2.93, 0.872, 17.602], [2.907, 5.096, 17.574], [4.583, 4.094, 18.395], [4.58, 8.43, 18.455], [1.308, 1.946, 18.398], [1.315, 6.268, 18.397], [2.056, 4.099, 19.184], [2.057, 8.43, 19.218], [3.782, 1.957, 19.192], [3.78, 6.252, 19.178], [0.434, 5.208, 20.002], [0.424, 0.93, 20.056], [0.432, 2.97, 20.036], [0.429, 7.302, 20.017]]}, "structure_relaxed_in_r2scan": {"lattice_angstrom": [[4.984, 0.0, 0.0], [0.0, 8.633, 0.0], [-1.582, 1.823, 37.287]], "species": ["Ni", "Ni", "Ni", "Ni", "Ni", "Ni", "Ni", "Ni", "B", "B", "B", "B", "Ni", "Ni", "Ni", "Ni", "Ni", "Ni", "Ni", "Ga", "B", "O", "Ga", "O", "O", "O", "O", "O", "Ga", "Ga", "Ga", "Ga", "O", "O", "O", "O", "O", "O", "Ga", "Ga", "Ga", "Ga", "O", "O", "O", "O", "O", "O", "Ga", "Ga", "Ga", "Ga", "O", "O", "O", "O", "O", "O", "Ga", "Ga", "Ga", "Ga", "O", "O", "O", "O", "O", "O", "Ga", "Ga", "Ga", "Ga", "O", "O", "O", "O", "O", "O", "Ga", "Ga", "Ga", "Ga", "O", "O", "O", "O", "O", "O", "Ga", "Ga", "Ga", "Ga", "O", "O", "O", "O", "O", "O", "Ga", "Ga", "Ga", "Ga", "O", "O", "O", "O", "O", "O", "Ga", "Ga", "Ga", "Ga", "O", "O", "O", "O", "O", "O", "Ga", "Ga", "Ga", "Ga", "O", "O", "O", "O", "O", "Ga", "B", "B", "B", "B", "Ni", "Ni", "Ni", "Ni", "Ni", "Ni", "Ni", "Ni", "B", "B", "B", "B", "Ni", "Ni", "Ni", "Ni", "Ni", "Ni", "Ni", "Ni", "B", "B", "B", "B", "Ni", "Ni", "Ni", "Ni", "Ni", "Ni", "Ni", "Ni", "B", "B", "B", "B"], "cartesian_positions_angstrom": [[3.648, 4.423, -16.531], [0.377, 2.264, -16.566], [0.371, 6.587, -16.464], [3.653, 0.096, -16.446], [1.129, 4.416, -15.724], [2.827, 2.269, -15.738], [2.801, 6.559, -15.682], [1.13, 0.12, -15.611], [4.486, 1.343, -14.949], [4.455, 7.508, -14.876], [4.494, 3.327, -14.919], [4.497, 5.493, -14.896], [2.852, 4.409, -14.211], [3.011, 0.084, -14.062], [1.13, 2.215, -14.138], [1.083, 6.64, -14.014], [0.233, 4.399, -13.36], [3.691, 2.31, -13.34], [3.647, 6.515, -13.282], [5.159, 0.577, -12.641], [2.414, 8.0, -12.323], [1.093, 7.533, -12.094], [2.504, 4.326, -11.992], [0.73, 4.313, -11.277], [3.362, 2.798, -11.227], [3.315, 5.907, -11.18], [3.066, 8.451, -11.146], [0.738, 1.465, -11.069], [2.424, 1.436, -10.307], [4.948, 5.669, -10.281], [4.939, 2.83, -10.03], [2.596, 7.186, -9.751], [1.532, 5.784, -9.029], [4.311, 7.073, -8.976], [4.232, 4.402, -8.967], [3.968, 1.438, -8.948], [1.671, 2.757, -8.954], [1.751, 0.062, -8.893], [2.484, 4.282, -8.176], [0.014, 0.046, -8.144], [2.502, 1.441, -7.54], [4.983, 5.76, -7.504], [3.236, 5.637, -6.75], [0.985, 4.329, -6.728], [3.484, 8.63, -6.708], [0.765, 1.311, -6.705], [3.244, 3.014, -6.71], [0.756, 7.312, -6.697], [0.002, 2.88, -5.909], [2.491, 7.198, -5.894], [4.982, -0.0, -5.303], [2.493, 4.316, -5.313], [1.734, 8.504, -4.472], [4.227, 1.57, -4.475], [1.512, 2.881, -4.479], [4.229, 4.194, -4.487], [1.739, 5.88, -4.477], [4.003, 7.192, -4.474], [2.492, 1.439, -3.657], [0.0, 5.755, -3.657], [0.0, 2.878, -3.064], [2.492, 7.194, -3.064], [0.757, 4.445, -2.24], [3.249, 2.75, -2.24], [0.979, 1.439, -2.24], [3.249, 0.128, -2.24], [0.757, 7.066, -2.24], [3.471, 5.755, -2.24], [2.492, 4.316, -1.417], [0.0, 0.0, -1.417], [2.492, 1.439, -0.823], [0.0, 5.755, -0.823], [4.228, 1.311, 0.0], [1.736, 3.006, 0.0], [4.005, 4.316, 0.0], [1.736, 5.627, 0.0], [4.228, 7.322, 0.0], [1.513, 8.633, 0.0], [0.0, 2.878, 0.823], [2.492, 7.194, 0.823], [2.492, 4.316, 1.417], [4.984, 8.633, 1.417], [3.249, 5.884, 2.24], [0.757, 4.188, 2.24], [3.471, 2.878, 2.24], [0.757, 1.567, 2.24], [3.249, 8.505, 2.24], [0.979, 7.194, 2.24], [0.0, 5.755, 3.064], [2.492, 1.439, 3.064], [0.0, 2.878, 3.657], [2.492, 7.194, 3.657], [1.735, 2.752, 4.477], [4.228, 4.45, 4.481], [1.515, 5.76, 4.483], [4.23, 7.069, 4.483], [1.739, 0.127, 4.485], [4.005, 1.438, 4.479], [2.493, 4.319, 5.304], [4.986, 8.637, 5.315], [-0.002, 5.768, 5.903], [2.497, 1.438, 5.906], [3.256, 3.015, 6.705], [0.754, 1.316, 6.71], [0.988, 4.327, 6.713], [3.487, 8.635, 6.732], [0.754, 7.332, 6.739], [3.252, 5.649, 6.739], [0.006, 2.883, 7.512], [2.492, 7.219, 7.559], [2.494, 4.32, 8.147], [0.018, 8.642, 8.172], [1.546, 2.854, 8.923], [4.235, 4.195, 8.931], [1.786, 8.559, 8.935], [1.721, 5.906, 8.958], [4.221, 1.566, 8.974], [4.03, 7.212, 9.061], [4.95, 5.716, 9.794], [2.527, 1.464, 9.92], [0.089, 2.811, 10.293], [2.403, 7.179, 10.398], [0.872, 4.454, 11.001], [3.398, 2.856, 11.165], [1.056, 1.484, 11.207], [3.54, 5.872, 11.271], [3.346, 0.186, 11.325], [0.834, 8.271, 11.935], [1.071, 4.567, 12.323], [3.267, 2.951, 12.509], [3.365, 5.524, 12.586], [3.281, 0.424, 12.683], [1.255, 1.964, 13.361], [1.247, 6.241, 13.534], [4.756, 4.142, 13.65], [2.33, 4.147, 13.742], [4.704, 8.394, 13.86], [3.783, 1.925, 14.065], [2.15, 8.426, 14.201], [3.782, 6.25, 14.318], [0.537, 1.03, 15.11], [0.48, 2.887, 15.084], [0.414, 5.292, 15.217], [0.452, 7.168, 15.248], [2.171, 1.942, 15.887], [3.753, 4.067, 15.907], [2.11, 6.255, 15.965], [3.759, 8.388, 16.033], [4.579, 1.933, 16.694], [4.51, 6.222, 16.795], [1.262, 8.438, 16.671], [1.269, 4.071, 16.602], [2.924, 3.036, 17.531], [2.903, 7.386, 17.593], [2.922, 0.839, 17.569], [2.905, 5.078, 17.537], [4.581, 4.075, 18.34], [4.573, 8.411, 18.416], [1.293, 1.92, 18.353], [1.298, 6.256, 18.349], [2.049, 4.08, 19.126], [2.058, 8.415, 19.182], [3.767, 1.938, 19.151], [3.769, 6.233, 19.134], [0.427, 5.189, 19.945], [0.423, 0.882, 20.006], [0.428, 2.973, 19.972], [0.424, 7.299, 19.969]]}}], "notes_on_the_results": {"notes": ["the search could add or remove atoms at the chemical potentials given, as if from a reservoir, and the interface energy includes what that gained; had the two crystals been their only source, with pure elements left over, the same cells would give 2.28 J/m², or less if those elements reacted in turn"]}, "run_times": ["structure search with the learned potential PET-MAD (168 atoms): 845 s on 16 vCPUs (AMD EPYC).", "r²SCAN relaxation in our DFT code (168 atoms): 779 s on 16 vCPUs (Intel Xeon).", "r²SCAN single point in our DFT code (168 atoms): 968 s on 16 vCPUs (AMD EPYC)."]}